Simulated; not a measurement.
{"formula": "SrPdAu2", "space_group": "R-3m", "property": "relaxed structure and formation energy", "method": {"name": "r²SCAN", "program": "our DFT code", "known_error": "On alloys and other crystals with few anions or none in our tests, it missed measured formation enthalpies by 0.05 eV per atom and volumes by 1.5% on average. Its competing phases and elements may have used any of our builds. Put on one zero, their energies agreed within 0.13 meV per atom in nine of ten, but about one magnetic run in fifty ended in another state."}, "notes": ["A learned potential took the relaxation's first steps, and DFT finished it. No distortion of lower symmetry was looked for, except any that an order of spins or orbitals brings, so the crystal may be unstable against one.", "The values with spin–orbit coupling rest on a further run, with no atom moved. All the others leave it out. In our tests on six compounds, our DFT code and VASP differed by 0.01 eV per atom on average in the coupling's effect on the formation energy.", "The hull is built from a list of measured and predicted phases of these elements, in the same method. Most of those were relaxed by a learned potential and then loosely by DFT, which in a few left the potential's cell as it was.", "In our tests the cohesive energies of 22 transition metals missed by 0.4 eV per atom on average, and a compound carries its elements' errors in proportion.", "The states at the Fermi level are averaged over about 0.1 eV.", "A label such as Sr1 counts that element's sites, in the structure's order.", "The formation energy is relative to fcc Sr (ferromagnetic in r²SCAN, unlike the real metal; the moments lower that metal by about 8 meV per Sr atom), fcc Pd (ferromagnetic in r²SCAN, unlike the real metal; the moments lower that metal by about 10 meV per Pd atom) and fcc Au.", "Our list of phases has no other structure of this formula, so none was compared."], "values": {"formation_energy_eV_per_atom": -0.631, "energy_above_hull_meV_per_atom": 33, "cohesive_energy_eV_per_atom": 3.82, "band_gap_eV": 0.0, "states_at_fermi_level_per_eV_per_atom": 0.3, "unenhanced_sommerfeld_coefficient_mJ_per_K2_per_mol_of_atoms": 0.71, "density_g_per_cm3": 11.61, "volume_Å3_per_atom": 21.02, "magnetic_order": "none", "formation_energy_with_spin_orbit_eV_per_atom": -0.642, "band_gap_with_spin_orbit_eV": 0.0, "states_at_fermi_level_with_spin_orbit_per_eV_per_atom": 0.29, "dimensions_of_bonding": 3, "is_polar": false, "nearest_neighbours_Å": {"Pd–Au": 2.78, "Sr–Au": 3.25, "Sr–Pd": 3.25}, "neighbours": {"Sr1": "6 Pd at 3.25 Å, 12 Au at 3.62 Å and 2 Sr at 3.88 Å", "Sr2": "9 Au (6 at 3.25 and 3 at 3.42 Å), 3 Pd at 3.33 Å and 4 Sr (3 at 3.54 and 1 at 3.88 Å)", "Pd1": "6 Au at 2.83 Å and 6 Sr at 3.33 Å [icosahedron]", "Pd2": "6 Au (3 at 2.78 and 3 at 2.82 Å), 3 Sr at 3.25 Å and 3 Pd at 3.25 Å", "Au": "3 Pd (1 at 2.78, 1 at 2.82 and 1 at 2.83 Å), 4 Au (2 at 2.80 and 2 at 2.83 Å) and 5 Sr (2 at 3.25, 1 at 3.42 and 2 at 3.62 Å) [icosahedron]"}, "lowest_mixture_of_other_formulas": [{"formula": "SrAu2", "space_group": "Imma", "share_of_atoms": 0.429, "formation_energy_eV_per_atom": -0.793, "structure_is_from": "the Materials Project"}, {"formula": "Sr2Pd5Au5", "space_group": "Pmmm", "share_of_atoms": 0.429, "formation_energy_eV_per_atom": -0.541, "structure_is_from": "Alexandria"}, {"formula": "SrPd2Au", "space_group": "R-3m", "share_of_atoms": 0.143, "formation_energy_eV_per_atom": -0.642, "structure_is_from": "Alexandria"}], "energy_above_that_mixture_meV_per_atom": 33}, "structure": {"cell": {"a": 5.636, "c": 27.504}, "sites": [["Sr", "3a", 0, 0, 0], ["Sr", "6c", 0, 0, 0.1412], ["Pd", "3b", 0, 0, 0.5], ["Pd", "6c", 0, 0, 0.3327], ["Au", "18h", 0.1659, 0.8341, 0.2506]], "relaxed_in": "r²SCAN", "before_relaxation": {"source": "a calculated one from the Alexandria database", "space_group": "R-3m", "cell": {"a": 5.656, "c": 28.107}, "sites": [["Sr", "3a", 0, 0, 0], ["Sr", "6c", 0, 0, 0.1414], ["Pd", "3b", 0, 0, 0.5], ["Pd", "6c", 0, 0, 0.3327], ["Au", "18h", 0.1659, 0.8341, 0.2506]]}}, "notes_on_the_results": {"notes": ["The relaxed crystal is itself among the listed phases, one from Alexandria.", "No lower state came from starting with parallel spins."]}, "run_times": {"relaxation_and_ground_state": ["The learned potential PET-MAD, first guess at the structure, which DFT may not use (12 atoms): 13 s on 4 vCPUs (AMD EPYC).", "Our DFT code, r²SCAN single point, 5 runs (12 atoms): from 13 s (32 k-points, spin-polarised) to 25 s (392 k-points) on 4 vCPUs (AMD EPYC), summing to 97 s.", "Our DFT code, r²SCAN relaxation, 2 runs (12 atoms): 13 s (196 k-points, 5 steps) and 15 s (392 k-points, 4 steps) on 16 vCPUs (AMD EPYC).", "Our DFT code, r²SCAN single point with band energies (12 atoms, 196 k-points, bands at 98 k-points): 12 s on 16 vCPUs (AMD EPYC).", "Our DFT code, r²SCAN single point with density of states (12 atoms, 108 k-points, 864-point k-mesh for the density of states): 16 s on 16 vCPUs (AMD EPYC).", "Our DFT code, r²SCAN+SOC single point with density of states (12 atoms, 108 k-points, 864-point k-mesh for the density of states): 37 s on 16 vCPUs (AMD EPYC).", "Together these used 32 vCPU-minutes."]}}